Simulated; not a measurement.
{"formula": "C4H17MnN3O10S", "space_group": "P-1", "property": "effective masses", "method": {"name": "r²SCAN+U+rVV10 without spin–orbit coupling or phonons, as the bare bands' conductivity masses, averaged over each edge's carriers at 300 K", "program": "The DFT code and BoltzTraP2 26.3.1"}, "notes": ["A carrier's mass is the harmonic mean over directions.", "The distance to the next band is the least at one k-point, among the states within 0.1 eV of the edge.", "A density-of-states mass is that of one band with both spins which would hold as many carriers.", "The moments are held in their order, which a real crystal may have lost at 300 K. Another order, even of nearly the same energy, can halve or double a heavy mass.", "Values are capped at 50 mₑ. A heavier mass is only rough, and the interpolation's noise can make it far too light.", "These masses can depend strongly on the U, and with the same U two codes differed by a quarter in one of our tests. Real carriers in such a crystal may hop as small polarons, which are left out.", "Coordinates of k are in the reciprocal axes of the conventional cell.", "The remaining notes are on the crystal's structure and ground state.", "In our tests on oxides of divalent Mn or Ni, the gap in r²SCAN with a U was mostly too narrow, by up to 1.8 eV.", "r²SCAN+U+rVV10 can choose the wrong magnetic order, or give one to a crystal that really has none."], "caution": "Some of these results are doubtful; see the notes after them.", "values": {"electron_mass_mₑ": 30, "electron_masses_by_direction_mₑ": {"along b": 10, "at 9° from the normal to the bc plane": "over 50", "normal to the ab plane": "over 50"}, "electron_density_of_states_mass_mₑ": 11, "effective_density_of_conduction_states_at_300_K_per_cm3": 9.2e+20, "conduction_bottom_at": "zone-boundary point k = (0.5, 0, 0)", "distance_to_the_next_conduction_band_of_its_spin_eV": 0.32, "distance_to_the_conduction_bottom_of_the_other_spin_eV": 0.02, "hole_mass_mₑ": 9.0, "hole_masses_by_direction_mₑ": {"at 2° from b": 3.3, "at 9° from the normal to the bc plane": 34, "normal to the ab plane": "over 50"}, "hole_density_of_states_mass_mₑ": 5.0, "effective_density_of_valence_states_at_300_K_per_cm3": 2.8e+20, "valence_top_at": "zone-boundary point k = (0.5, 0.5, 0.5)", "distance_to_the_next_valence_band_of_its_spin_eV": 0.22, "distance_to_the_valence_top_of_the_other_spin_eV": 0.57}, "structure": {"cell": {"a": 6.518, "b": 8.409, "c": 12.877, "alpha": 76.02, "beta": 78.75, "gamma": 79.81}, "sites": [["N", "2i", 0.1655, 0.2346, 0.5011], ["N", "2i", 0.2181, 0.8446, 0.6931], ["N", "2i", 0.289, 0.9, 0.5054], ["H", "2i", 0.0741, 0.3286, 0.9266], ["H", "2i", 0.095, 0.5422, 0.27], ["H", "2i", 0.1008, 0.1706, 0.6679], ["H", "2i", 0.1621, 0.6676, 0.0855], ["H", "2i", 0.1526, 0.4747, 0.6908], ["H", "2i", 0.1772, 0.8862, 0.7627], ["H", "2i", 0.2186, 0.1141, 0.1271], ["H", "2i", 0.2492, 0.9213, 0.162], ["H", "2i", 0.2432, 0.2707, 0.3331], ["H", "2i", 0.2856, 0.7256, 0.6954], ["H", "2i", 0.3091, 0.7009, 0.4839], ["H", "2i", 0.3489, 0.9664, 0.3387], ["H", "2i", 0.3723, 0.0766, 0.855], ["H", "2i", 0.3646, 0.3227, 0.019], ["H", "2i", 0.3757, 0.3572, 0.1307], ["H", "2i", 0.4164, 0.5623, 0.4159], ["H", "2i", 0.4041, 0.8839, 0.899], ["Mn", "1a", 0, 0, 0], ["Mn", "1g", 0, 0.5, 0.5], ["C", "2i", 0.1595, 0.1253, 0.5941], ["C", "2i", 0.2241, 0.9542, 0.5982], ["C", "2i", 0.2371, 0.1801, 0.4087], ["C", "2i", 0.2959, 0.0132, 0.4125], ["O", "2i", 0.0233, 0.4559, 0.6704], ["O", "2i", 0.0479, 0.7323, 0.048], ["O", "2i", 0.1475, 0.0165, 0.1362], ["O", "2i", 0.2949, 0.5938, 0.4679], ["O", "2i", 0.2955, 0.9819, 0.8884], ["O", "2i", 0.3068, 0.4129, 0.8948], ["O", "2i", 0.3325, 0.5402, 0.1773], ["O", "2i", 0.3848, 0.2664, 0.0936], ["O", "2i", 0.4114, 0.4986, 0.7017], ["O", "2i", 0.4594, 0.7772, 0.2061], ["S", "2i", 0.4802, 0.3974, 0.8032]], "relaxed_in": "r²SCAN+U+rVV10 (U = 1.7 eV on Mn)", "starting_structure": "a measured one from the Crystallography Open Database"}, "ground_state": {"method": "r²SCAN+U+rVV10", "program": "dft", "energy_above_hull_meV_per_atom": 101, "magnetic_order": "ferromagnetic", "kind_of_order_is_decided_in_this_method": false}, "notes_on_the_results": {"notes": ["Electrons, whose edge lies at the zone-boundary point k = (0.5, 0, 0): 10.4 mₑ along b, 230 at 9° from the normal to the bc plane and 8500 normal to the ab plane, with a harmonic mean of 29.8. Their density-of-states mass, that of one band with both spins which would hold as many carriers as all their valleys do, is 11.0 mₑ. At the edge's own wavevector, the next band of its spin lies 0.47 eV higher. Among the states within 0.1 eV of the edge, that vertical distance falls to about 0.32 eV. The other spin's edge lies about 0.02 eV higher.", "Holes, whose edge lies at the zone-boundary point k = (0.5, 0.5, 0.5): 3.29 mₑ at 2° from b, 33.5 at 9° from the normal to the bc plane and 18000 normal to the ab plane, with a harmonic mean of 8.99. Their density-of-states mass, that of one band with both spins which would hold as many carriers as all their valleys do, is 4.98 mₑ. At the edge's own wavevector, the next band of its spin lies 0.35 eV lower. Among the states within 0.1 eV of the edge, that vertical distance falls to about 0.22 eV. The other spin's edge lies about 0.57 eV lower.", "The remaining notes are on the crystal's structure and ground state.", "The magnetic order is undecided, since the lowest states are too close to rank with confidence."], "on_the_method": {"known_error": "We have no test on magnets or on crystals of molecules or on bands as narrow as its electrons' and holes', whose masses depend strongly on the functional and the U, and whose real carriers often hop as small polarons."}}, "run_times": {"this_property": ["r²SCAN+U+rVV10 single point with band energies, 5 runs (72 atoms, 72 k-points, spin-polarised): from 52 s (bands at 50 k-points) to 5.2 min (bands at 320 k-points) on 16 vCPUs, summing to 17 min.", "BoltzTraP2, band interpolation and Boltzmann transport (72 atoms, 7 bands, 140 irreducible k-points): 3 s on 4 vCPUs (Intel Xeon).", "Together these used 4.4 vCPU-hours."]}}